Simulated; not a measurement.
{"formula": "Ba4Co3NbO12", "space_group": "P1", "property": "a calculation that gave no result", "of": {"calculation": "a slab", "settings": {"faces": 3, "most_electrons": 3000, "hybrid_electrons": 1650, "states": true, "thickness": 12, "hybrid": true}, "face": "(0 0 1)", "cut": "3 of 3"}, "method": {"name": "a slab, for the crystal as relaxed in r²SCAN+U (U = 2.3 eV on Co)", "program": "dft"}, "notes": ["The remaining notes are on the crystal's structure and ground state.", "In our tests on oxides, the gap in r²SCAN with a U missed measured ones by 0.5 eV on average, and was about as often too wide as too narrow.", "r²SCAN+U can choose the wrong magnetic order, or give one to a crystal that really has none.", "With a U, an order of the d orbitals can distort a crystal far more than it really does."], "caution": "Some of these results are doubtful; see the notes after them.", "structure": {"cell": {"a": 5.66, "b": 5.664, "c": 9.822, "alpha": 73.47, "beta": 89.92, "gamma": 60.08}, "sites": [["Ba", "1a", 0, 0, 0], ["Ba", "1a", 0.1548, 0.6912, 0.4669], ["Ba", "1a", 0.5828, 0.8343, 0.7511], ["Ba", "1a", 0.7429, 0.517, 0.2251], ["Co", "1a", 0.2805, 0.4366, 0.847], ["Co", "1a", 0.3731, 0.2558, 0.1128], ["Co", "1a", 0.461, 0.0816, 0.377], ["Nb", "1a", 0.8696, 0.261, 0.6086], ["O", "1a", 0.0349, 0.4954, 0.9772], ["O", "1a", 0.0762, 0.8477, 0.734], ["O", "1a", 0.0808, 0.3484, 0.7368], ["O", "1a", 0.1596, 0.1786, 0.4912], ["O", "1a", 0.2703, 0.0256, 0.2412], ["O", "1a", 0.2714, 0.4618, 0.2393], ["O", "1a", 0.4698, 0.4933, 0.9791], ["O", "1a", 0.472, 0.0557, 0.9826], ["O", "1a", 0.5708, 0.3488, 0.7377], ["O", "1a", 0.6618, 0.1775, 0.4924], ["O", "1a", 0.6634, 0.673, 0.4939], ["O", "1a", 0.7105, 0.0233, 0.2427]], "relaxed_in": "r²SCAN+U (U = 2.3 eV on Co)", "starting_structure": "a guess, made by putting other elements into another crystal's structure, and relaxing or resizing it with learned potentials"}, "ground_state": {"method": "r²SCAN+U", "program": "dft", "energy_above_hull_meV_per_atom": 0, "magnetic_order": "antiferromagnetic"}, "notes_on_the_results": {"notes": ["Those differ slightly, which adds to the error of any difference between the runs, and can by itself fail a check.", "The slab of (0 0 1) gave no values. A run needed more time or memory than it was given.", "The remaining notes are on the crystal's structure and ground state.", "The crystal's structure is within 0.1 Å of space group R3m.", "The crystal's relaxation began in space group R-3m with 20 atoms in the primitive cell, and didn't keep that symmetry."]}, "run_times": {"this_calculation": ["The learned potential PET-OMat, first guess at the structure, which DFT may not use (40 atoms): 16 s on 4 vCPUs (AMD EPYC).", "The learned potential PET-OMat, screening and relaxations of candidate slabs, 8 runs: from 12 s (at most 96 atoms) to 7.2 min (at most 200 atoms, 10 faces) on 16 vCPUs, summing to 21 min.", "r²SCAN+U single point, 8 runs (spin-polarised, cell with vacuum): from 28 min (200 atoms, 6 k-points) to 1.7 h (200 atoms, 30 k-points) on 32 vCPUs, summing to 8.2 h.", "r²SCAN+U single point, 18 runs (spin-polarised): from 46 s (40 atoms, 30 k-points) to 43 min (200 atoms, 6 k-points, cell with vacuum) on 16 vCPUs (AMD EPYC), summing to 3.4 h.", "r²SCAN+U relaxation in a fixed cell, 6 runs (spin-polarised): from 2.6 min (40 atoms, 30 k-points, 8 steps) to 17 min (120 atoms, 4 k-points, cell with vacuum, 8 steps) on 16 vCPUs (AMD EPYC), summing to 57 min.", "r²SCAN+U relaxation in a fixed cell, 4 runs (200 atoms, spin-polarised, cell with vacuum): from 35 min (6 k-points, 12 steps) to 1.7 h (16 k-points, 10 steps) on 32 vCPUs, summing to 5.3 h.", "r²SCAN+U single point with band energies, 2 runs (200 atoms, 30 k-points, bands at 14 k-points, spin-polarised, cell with vacuum): 40 to 41 min each on 32 vCPUs (AMD EPYC).", "r²SCAN+U single point with band energies (40 atoms, 16 k-points, bands at 1 k-point, spin-polarised): 29 s on 16 vCPUs (AMD EPYC).", "r²SCAN+U single point, with its SCF unconverged, 5 runs (spin-polarised, cell with vacuum): from 73 min (120 atoms, 12 k-points) to 3.2 h (200 atoms, 6 k-points) on 32 vCPUs, summing to 10 h.", "r²SCAN+U single point, out of memory, 4 runs (spin-polarised, cell with vacuum): from 7 s (120 atoms, 12 k-points) to 14 min (120 atoms, 60 k-points) on 32 vCPUs, summing to 15 min.", "r²SCAN+U single point (120 atoms, 12 k-points, spin-polarised, cell with vacuum): 83 min on 32 vCPUs (Intel Xeon).", "HSE06 single point with band energies (40 atoms, 16 k-points, bands at 2 k-points, spin-polarised): 36 min on 32 vCPUs (AMD EPYC).", "PBEsol+U single point, 2 runs (40 atoms, 6 k-points, spin-polarised): 27 to 47 s each on 4 vCPUs (AMD EPYC).", "PBEsol+U search for the lowest filling of the orbitals (40 atoms, 6 k-points, spin-polarised, light settings): 14 min on 4 vCPUs (AMD EPYC).", "HSE06 single point with band energies (40 atoms, 16 k-points, bands at 2 k-points, spin-polarised): 3.3 min on 32 vCPUs (AMD EPYC).", "Together these used 950 vCPU-hours."]}}